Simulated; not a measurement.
{"formula": "Bi3GaS6", "space_group": "Cmc2_1", "property": "point defect", "of": {"defect": "N on S's site", "site": ["S", "8b", 0.1639, 0.2353, 0.7826]}, "method": {"name": "HSE06 supercell at one k-point, with the atoms held where r²SCAN+rVV10 left them after a search in PBEsol, and corrected for its size", "program": "VASP 6.6.1, with our DFT code for the band gap and the permittivities, and pydefect 0.10.1 for the correction"}, "notes": ["Charges from +3 to −1 were calculated, in a supercell of 60 atoms whose images lie 10.9 Å apart. There, at one mean-value k-point, away from Γ, VASP relaxed 18 defect structures with PBEsol, and then, with r²SCAN+rVV10, the best at each charge that the defect held. A relaxation stops, often at its first step in the second functional, once it is predicted to gain under 4 meV more in the first or 8 meV in the second, and that gain is counted. One that runs out of steps may have up to 50 meV left. The size correction (after Kumagai and Oba) uses a static permittivity of 40 to 90 by axis. Of three sites it is on the one that is lowest at a charge of −1, by 0.31 and 0.61 eV in PBEsol. Its other charges were started only there, and on another site its levels may differ. Of the four sites that S has, only three were calculated.", "The remaining notes are on the crystal's structure and ground state.", "Without spin–orbit coupling, the gap in r²SCAN+rVV10 of a compound of Pb, Bi or Po can be far wider than the real one, as it is in PbTe and Bi₂Te₃.", "With spin–orbit coupling a gap in r²SCAN+rVV10 is usually too narrow, so it needn't be nearer the real one than the gap without."], "caution": "Some of these results are doubtful; see the notes after them.", "structure": {"cell": {"a": 10.984, "b": 13.597, "c": 6.538}, "sites": [["Bi", "4a", 0, 0.1019, 0], ["Bi", "8b", 0.1861, 0.3959, 0.0706], ["Ga", "4a", 0, 0.3022, 0.6146], ["S", "4a", 0, 0.2798, 0.2744], ["S", "4a", 0, 0.4553, 0.7572], ["S", "8b", 0.1608, 0.028, 0.2877], ["S", "8b", 0.1639, 0.2353, 0.7826]], "relaxed_in": "r²SCAN+rVV10", "starting_structure": "a calculated one from the Alexandria database"}, "values": {"host_band_gap_eV": 2.14, "stable_charges": [3, 2, 1, -1], "transition_levels": [{"charges": "+3/+2", "above_valence_band_eV": 0.42, "below_conduction_band_eV": 1.72}, {"charges": "+2/+1", "above_valence_band_eV": 0.42, "below_conduction_band_eV": 1.72}, {"charges": "+1/-1", "above_valence_band_eV": 1.0, "below_conduction_band_eV": 1.14}]}, "ground_state": {"method": "r²SCAN+rVV10", "program": "our DFT code", "energy_above_hull_meV_per_atom": 34, "magnetic_order": "none"}, "notes_on_the_results": {"notes": ["VASP then ran HSE06 on six of the defect's structures and on the perfect cell, with the atoms held. Those are the states that were stable in r²SCAN or might become so, and the hybrid hasn't tested any other charge. The valence-band top is the perfect cell's highest level, moved by r²SCAN's step from its k-point to the true top, and the gap of 2.1 eV is HSE06's by our DFT code. These values leave out spin–orbit coupling, which narrows the ground state's gap by 0.51 eV.", "As the Fermi level rises through the gap, the defect's charge goes from +3 to +2, then +1, then −1. (+3/+2) lies 0.42 eV above the valence-band top and 1.72 eV below the conduction-band bottom. (+2/+1) lies 0.42 eV above the valence-band top and 1.72 eV below the conduction-band bottom. (+1/−1) lies 1.00 eV above the valence-band top and 1.14 eV below the conduction-band bottom. It takes more than one electron at once (negative U), and there the charge 0 lies 0.65 eV higher.", "Counting from the valence-band top, the study from r²SCAN+rVV10's energies, in the same gap, has (+3/+2) at 0.18 eV; (+2/+1) at 0.42 eV; (+1/−1) at 0.88 eV.", "At a charge of −1, it has 1 Ga at 1.96 Å and 3 Bi at 2.26 to 2.59 Å, where S had 1 Ga at 2.30 Å and 3 Bi at 2.80 to 2.92 Å, and lies 0.3 Å off the site. At a charge of +1, it has 1 Ga at 1.95 Å and 3 Bi at 2.27 to 2.55 Å, where S had 1 Ga at 2.30 Å and 3 Bi at 2.80 to 2.92 Å, and lies 0.4 Å off the site, and one Bi atom has moved 0.8 Å towards the defect's site, and two S have formed a bond of 2.11 Å. At a charge of +2, with one unpaired electron and 73% of the atoms' spin on two S, it has 1 Ga at 1.95 Å and 3 Bi at 2.27 to 2.55 Å, where S had 1 Ga at 2.30 Å and 3 Bi at 2.80 to 2.92 Å, and lies 0.4 Å off the site, and one S atom has moved 0.8 Å towards the defect's site, and two S have formed a bond of 2.01 Å. At a charge of +3, it has 1 S at 1.58 Å, 1 Ga at 1.89 Å and 1 Bi at 2.63 Å, where S had 1 Ga at 2.30 Å and 3 Bi at 2.80 to 2.92 Å (of which 2 Bi are now 4.41 to 5.23 Å away), and lies 2.4 Å off the site, and one S atom has moved 1.0 Å off its site, and two S have formed a bond of 2.30 Å.", "At a charge of +3 it has moved so far that it is really an interstitial beside a vacancy. Only the nearest neighbours are listed, so longer bonds may be left out.", "The charge +2 is stable by only 0.01 eV, which is within this method's error, so it may not be stable at all."], "on_the_method": {"known_error": "Only two deep acceptors' levels were checked, which were 0.06 and 0.13 eV deeper than measured."}}, "run_times": {"this_property": ["Our DFT code, r²SCAN single point, 2 runs (20 atoms): 16 s (24 k-points) and 53 s (90 k-points) on 4 vCPUs (AMD EPYC).", "Our DFT code, r²SCAN single point with band energies, 2 runs (20 atoms, 24 k-points): 20 s (bands at 36 k-points) and 21 s (bands at 50 k-points) on 16 vCPUs (AMD EPYC).", "Our DFT code, r²SCAN single point with band energies (20 atoms, 24 k-points, bands at 7 k-points): 23 s on 4 vCPUs (AMD EPYC).", "Our DFT code, HSE06 single point with band energies (20 atoms, 36 k-points, bands at 6 k-points): 2.6 min on 32 vCPUs (Intel Xeon).", "Our DFT code, r²SCAN single point with band energies (20 atoms, 54 k-points, bands at 4 k-points): 37 s on 4 vCPUs (Intel Xeon).", "Our DFT code, r²SCAN DFPT Γ-point phonons, permittivity and Born charges with their ground state (20 atoms, 36 k-points, further k-points of its own for the field's response): 2.5 min on 16 vCPUs (Intel Xeon).", "Our DFT code, r²SCAN DFPT Γ-point phonons with their ground state (20 atoms, 120 k-points): 8.0 min on 16 vCPUs (Intel Xeon).", "pydefect, finite-size charge corrections, 31 runs: 1 to 3 s each on 4 vCPUs, summing to 66 s.", "Its runs, timed or not, include those on the perfect crystal, and the semilocal search for the defect's structures."]}}